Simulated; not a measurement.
{"reaction": "[MoO₂(C₆H₅O₂)₂] + H₂O ⇌ [MoO₂(C₆H₄O₂)(C₆H₅O₂)(H₂O)]⁻ + H⁺", "what": "Loss of a proton from Mo(VI) with 2 × catecholate, at a net charge of 0", "ligand": {"name": "catecholate", "as_a_neutral_molecule": "C₆H₆O₂", "SMILES_without_its_movable_protons,_and_with_its_donors_numbered": "[O-:1]c1ccccc1[O-:2]"}, "about": "An equilibrium in water at 25 °C and infinite dilution, of the sort that decides what wet etches, cleans and polishes dissolve and keep in solution. A complex here has one central atom, and is given in its lowest form found, with whatever number of bound waters that has. Ions and ligands are crossed to fill series, so many of these species would really precipitate, polymerise or react further, or form too slowly to be seen, and none of that is considered.", "series": ["Loss of a proton from M(VI) with 2 × catecholate, at a net charge of 0", "Loss of a proton from Mo(VI) with 2 × L, at a net charge of 0", "Loss of a proton from Mo(VI) with n × catecholate, at a net charge of 0", "Loss of a proton from Mo(VI) with 2 × catecholate, at a net charge of q"], "method": {"solvent": "There are two models of the water, both inside a continuum. The fuller one gives each solute 12 explicit outer waters, beyond any that are bound to its centre. The other has no outer waters. The continuum has no hydrogen bonds, and hydrates small or highly charged ions too weakly, so without outer waters a reaction that neutralises charge is often too favourable by many powers of ten.", "structures": "The learned potential OrbMol-v2, with a cheap continuum and corrections from DFT, searched the number of bound waters, the donors, the protons' places, the shape and the conformation. The lowest forms were then relaxed in B3LYP-D4 by PySCF, in C-PCM water with SMD's radii, with def2-SVP on H to F, def2-TZVP on heavier atoms (less the main groups' f functions), and diffuse functions on N, chalcogens and halogens. They were ranked by their free energy in ωB97M-V, the main method, less 8 kJ/mol for each bound water, which is our estimate of its gain from outer waters. The lowest was given outer waters, as were any close second and any likely form with one or two more bound waters, which may last only among outer ones. The lowest of those was then taken, by that method and the potential's vibrations, or by DFT's own where those were in doubt. It's used in every method. The model with no outer waters uses the form from which that cluster was begun, which needn't be its own lowest. Except under its clusters, a species is described below as it is with no outer waters.", "outer_waters": "The learned potential searched about 250 arrangements of the outer waters on that form, and B3LYP-D4 relaxed the whole of the likeliest cluster in which the solute keeps its protons and ligands. Its vibrations are from one-sided differences of DFT's forces, less the potential's estimate of their anharmonic error. A solute X has the chemical potential of X(H₂O)₁₂, less that of (H₂O)₁₂ at a twelfth of the liquid's concentration. One minimum so stands for the liquid's many arrangements. Bound waters may come off as it relaxes, which leaves more than 12 outer ones, and those further ones are subtracted at water's own chemical potential. The solute's conformation isn't searched again among the waters, so it may keep an inner hydrogen bond that they would really open. A free ligand, or an ion with only water's ligands, usually has the mean of two or three independent searches. Any CCSD(T) value with outer waters is ωB97M-V's, plus what CCSD(T) changes in the reaction without them, in which each proton is for this counted as H₃O⁺ less H₂O. There is none if a species has another form among the waters.", "free_energies": "All methods share the terms for nuclear motion: a rigid rotor with B3LYP-D4's unscaled harmonic vibrations, from differences of its forces, with Grimme's free-rotor entropy for modes under about 100 cm⁻¹. Small imaginary wavenumbers, which waters' nearly free turns often give, count as real. The terms include the spin's multiplicity and the symmetry number, which for a complex and its clusters is that of its donors on the nearest ideal polyhedron, halved if it's chiral and its ligand isn't. A linear complex has the whole molecule's, if that is larger. Other forms, conformers and orbital degeneracy aren't counted. Solutes are at 1 mol/L, and water is the pure liquid.", "stand_ins": "So it searched again, with a closed-shell element standing in for the centre, for the outer waters of [MoO₂(C₆H₅O₂)₂], and for the forms and outer waters of [MoO₂(C₆H₄O₂)(C₆H₅O₂)(H₂O)]⁻. DFT relaxed both results with the real element, and the second was taken if it was clearly lower or a new form.", "energies": "Final energies are single points by PySCF, in the def2-TZVPD basis with density fitting, in SMD's continuum of water at 25 °C, with SMD18's radii for Br and I and at least 2 Å for each metal. Elements past Kr have def2's scalar-relativistic core potentials, and there is no other relativity, no spin–orbit coupling and no counterpoise correction. The second continuum is C-PCM, with 1.2 times the van der Waals radii (1.32 Å for H, and at least 2.4 Å for metals) and no surface tensions. The values in a vacuum are on the same structures. There most ions with two or more negative charges don't bind their last electrons, which only the basis holds in.", "water": "With outer waters, a water molecule's chemical potential is the step from (H₂O)₁₂ to (H₂O)₁₃, by the means of about 16 searches of each. Without them, it's that of one molecule in the continuum, at 55.34 mol/L.", "protons": "With outer waters, the proton's chemical potential is calculated, as the step from (H₂O)₁₂ to H⁺(H₂O)₁₂. Without them it isn't calculated: its hydration free energy is −1112.5 kJ/mol, which Tissandier and colleagues derived from measurements (as given by Kelly, Cramer and Truhlar, J. Phys. Chem. B 111, 408).", "properties": "Charges, spins and Wiberg's bond orders are of ωB97M-V's orbitals in SMD, in intrinsic atomic orbitals that are built on the free atoms' Hartree–Fock orbitals. The frontier levels are that calculation's too, where the lowest empty one is often a diffuse state, and the dipole is about the centre of mass.", "tests": "Of 464 species that were searched again with twice the starts, 13 came out over 14 kJ/mol lower with outer waters, which is 2.5 powers of ten in a constant, and 13 as much higher. The largest fall was 25 kJ/mol. Of 925 searches of outer waters on ions that had several, 1 ended over 25 kJ/mol above their middle one, or the lower of two. Such a stray is left out, but wouldn't be noticed in a complex with a ligand, which nearly always has only one. In 189 reactions with no outer waters, ωB97M-V/def2-QZVPPD was 2.9 kJ/mol from the main method on average (4.2% of their free energies' mean size). In 189 reactions with no outer waters, ωB97M-V by Psi4 was 0.9 kJ/mol from the main method on average (1.3% of their free energies' mean size).", "runs": "The runs below include those on rival forms, whose warnings needn't apply to the forms that are used."}, "results": [{"model": "with 12 outer waters", "equation": "[MoO₂(C₆H₅O₂)₂] + H₂O ⇌ [MoO₂(C₆H₄O₂)(C₆H₅O₂)(H₂O)]⁻ + H⁺", "known_error": "Against 183 pKa values of complexes and oxoacids that were measured, or follow from measured constants, ωB97M-V's values with 12 outer waters were 1.6 powers of ten off on average (26% of their mean size), with a mean error of −0.3. The other methods' average misses were: PBE0-D3(BJ) 2.2, r²SCAN-D4 2.6, CCSD(T) 2.1 (on 81). Between like-charged cases that differ only in the ion or the ligand, the 1548 changes were off by 55% of their measured mean size, and 90% of the 1221 of a power of ten or more had the right sign. Within one oxidation state, the 563 changes were off by 80% of their measured mean size, and 85% of the 362 of a power of ten or more had the right sign. The check of ωB97M-V, whose marks were 2 powers of ten, 50% and 85%, was missed. For the 50 with this case's charges, the mean error was −1.0, with a standard deviation of 2.2. For the 2 with this ion, the mean error was −1.9. Too few have this ligand to give an error for those.", "scatter": "Independent searches of one solute's outer waters scatter by about 6 kJ/mol, which here is a standard deviation of about 1.4 in the value.", "pKa": {"ωB97M-V": 3.6, "PBE0-D3(BJ)": 2.7, "r²SCAN-D4": 0.6}, "agreement": "The 3 methods agree in sign, and span 3.0, or 83% of ωB97M-V's value. They share the structures and the model of the water, whose errors aren't in that spread."}, {"model": "with no outer waters", "equation": "[MoO₂(C₆H₅O₂)₂] + H₂O ⇌ [MoO₂(C₆H₄O₂)(C₆H₅O₂)(H₂O)]⁻ + H⁺", "known_error": "Against 184 pKa values of complexes and oxoacids that were measured, or follow from measured constants, ωB97M-V's values with no outer waters were 3.7 powers of ten off on average (61% of their mean size), with a mean error of −1.6. The other methods' average misses were: PBE0-D3(BJ) 3.7, r²SCAN-D4 3.6, LC-ωPBE-D3(BJ) 3.8, CCSD(T) 4.3 (on 98). Between like-charged cases that differ only in the ion or the ligand, the 1583 changes were off by 91% of their measured mean size, and 87% of the 1256 of a power of ten or more had the right sign. Within one oxidation state, the 564 changes were off by 118% of their measured mean size, and 85% of the 363 of a power of ten or more had the right sign. The check of ωB97M-V, whose marks were 2 powers of ten, 50% and 85%, was missed. For the 51 with this case's charges, the mean error was −1.4, with a standard deviation of 3.9. For the 2 with this ion, the mean error was −0.7. Too few have this ligand to give an error for those.", "pKa": {"ωB97M-V": -1.3, "PBE0-D3(BJ)": 0.2, "r²SCAN-D4": -2.2, "LC-ωPBE-D3(BJ)": 1.9}, "agreement": "The 4 methods differ in sign, and span 4.1, or 315% of ωB97M-V's value. They share the structures and the model of the water, whose errors aren't in that spread.", "in_another_continuum": {"ωB97M-V in C-PCM": -2.6}}], "free_energy's_parts_kJ_per_mol": {"ωB97M-V energy in a vacuum": 1227.1, "ωB97M-V SMD solvation": -105.3, "the protons' cited hydration": -1112.5, "B3LYP-D4 nuclear motion, with spin and symmetry": -16.5, "total with no outer waters": -7.2, "ωB97M-V change to the model with outer waters": 27.7, "total with 12 outer waters": 20.5}, "species": [{"species": "[MoO₂(C₆H₅O₂)₂]", "spin": "singlet", "coordination_number": 6, "shape": "distorted octahedral", "opposite_each_other": ["O and phenolic OH of C₆H₅O₂", "O and phenolic OH of C₆H₅O₂"], "bonds_to_the_centre": [{"donor": "phenolic O of C₆H₅O₂", "B3LYP-D4_lengths_Å": [1.943, 1.944], "ωB97M-V_bond_orders": [0.67, 0.67]}, {"donor": "phenolic OH of C₆H₅O₂", "B3LYP-D4_lengths_Å": [2.391, 2.391], "ωB97M-V_bond_orders": [0.16, 0.16]}, {"donor": "O", "B3LYP-D4_lengths_Å": [1.703, 1.703], "ωB97M-V_bond_orders": [1.74, 1.74]}], "ωB97M-V_charges_e": {"Mo": 1.86, "C₆H₅O₂, on average": -0.33, "O, on average": -0.59}, "the_ligands'_movable_protons_are_on": {"phenolic O, bound to the centre": 2}, "most_positive_proton": {"on": "O", "ωB97M-V_charge_e": 0.446, "B3LYP-D4_bond_length_Å": 0.972}, "ωB97M-V_levels_eV": {"highest filled": -8.539, "lowest empty": -0.107}, "ωB97M-V_dipole_D": 12.22, "ωB97M-V_SMD_solvation_energy_kJ_per_mol": -99.1, "B3LYP-D4_zero_point_energy_kJ_per_mol": 535.4, "symmetry_number": 1.0, "searched": {"relaxations by the learned potential": 528, "constitutions ranked by DFT": 48, "forms that DFT began to relax": 9}, "other_forms": [{"form": "[MoO₂(C₆H₅O₂)(C₆H₆O₂)(OH)]", "spin": "singlet", "shape": "octahedral", "donors": {"phenolic OH of C₆H₅O₂": 1, "phenolic O of C₆H₅O₂": 1, "phenolic OH of C₆H₆O₂": 1, "O": 2, "OH": 1}, "the_ligands'_movable_protons_are_on": {"phenolic O, bound to the centre": 2, "phenolic O": 1}, "free_energy_above_it_with_no_outer_waters_kJ_per_mol": {"ωB97M-V": 13.0, "PBE0-D3(BJ)": 20.3, "r²SCAN-D4": 18.9, "LC-ωPBE-D3(BJ)": 17.0}}, {"form": "[MoO(C₆H₄O₂)(C₆H₅O₂)(OH)]", "spin": "singlet", "shape": "octahedral", "donors": {"phenolic O of C₆H₄O₂": 2, "phenolic O of C₆H₅O₂": 1, "phenolic OH of C₆H₅O₂": 1, "O": 1, "OH": 1}, "the_ligands'_movable_protons_are_on": {"phenolic O, bound to the centre": 1}, "free_energy_above_it_with_no_outer_waters_kJ_per_mol": {"ωB97M-V": 7.6, "PBE0-D3(BJ)": -4.1, "r²SCAN-D4": -15.4, "LC-ωPBE-D3(BJ)": 11.3}}], "B3LYP-D4_harmonic_wavenumbers_cm⁻¹": "30 51 74 90 144 150 160 182 184 206 215 248 252 260 292 321 332 344 370 446 457 463 464 541 546 568 568 584 591 652 652 752 752 767 768 816 819 877 880 882 883 912 965 966 971 1009 1009 1039 1039 1107 1107 1148 1149 1165 1169 1232 1238 1287 1292 1298 1298 1380 1382 1490 1491 1522 1523 1644 1645 1659 1660 3188 3188 3196 3196 3204 3204 3209 3210 3744 3747", "B3LYP-D4_atoms_Å": "Mo 0.000 0.000 0.000; O 0.228 -0.326 2.358; C 1.542 -0.282 2.759; C 1.993 -0.367 4.069; C 3.375 -0.326 4.301; C 4.271 -0.205 3.233; C 3.805 -0.113 1.915; C 2.430 -0.148 1.680; O 1.892 -0.038 0.442; H 1.276 -0.464 4.888; H 3.749 -0.393 5.325; H 5.346 -0.177 3.424; H 4.491 -0.007 1.072; O 0.262 2.207 0.883; C -0.911 2.682 1.425; C -1.060 3.890 2.093; C -2.335 4.237 2.561; C -3.425 3.384 2.354; C -3.261 2.163 1.687; C -1.992 1.810 1.224; O -1.737 0.638 0.595; H -0.197 4.543 2.241; H -2.473 5.184 3.088; H -4.415 3.665 2.719; H -4.098 1.481 1.529; O -0.407 -1.642 -0.196; O 0.139 0.608 -1.585; H -0.417 -0.159 3.066; H 1.066 2.595 1.268", "forms_compared_with_outer_waters": {"about": "Each is from its own search, and as DFT left it. Their free energies are by ωB97M-V and the learned potential's vibrations, and are unsure by about 10 kJ/mol. ", "forms": [{"form": "[MoO₂(C₆H₅O₂)₂]", "spin": "singlet", "shape": "octahedral", "donors": {"phenolic OH of C₆H₅O₂": 2, "phenolic O of C₆H₅O₂": 2, "O": 2}, "the_ligands'_movable_protons_are_on": {"phenolic O, bound to the centre": 2}, "free_energy_kJ_per_mol": 0}, {"form": "[MoO₂(C₆H₅O₂)(C₆H₆O₂)(OH)]", "spin": "singlet", "shape": "octahedral", "donors": {"phenolic OH of C₆H₅O₂": 1, "phenolic O of C₆H₅O₂": 1, "phenolic OH of C₆H₆O₂": 1, "O": 2, "OH": 1}, "the_ligands'_movable_protons_are_on": {"phenolic O, bound to the centre": 2, "phenolic O": 1}, "free_energy_kJ_per_mol": 23}]}, "its_clusters_with_outer_waters": [{"hydrogen_bonds_given_to_the_outer_waters": 2, "hydrogen_bonds_taken_from_them": 3, "ωB97M-V_charge_on_them_e": 0.19, "B3LYP-D4_bonds_to_the_centre_Å": {"phenolic O of C₆H₅O₂": [1.957, 1.966], "phenolic OH of C₆H₅O₂": [2.294, 2.376], "O": [1.704, 1.704]}, "ωB97M-V_chemical_potential_less_that_with_no_outer_waters_kJ_per_mol": -35.1}], "the_first_cluster's_B3LYP-D4_atoms_Å": "Mo 0.000 0.000 0.000; O -0.266 -0.791 2.225; C 0.902 -0.673 2.936; C 1.046 -1.002 4.279; C 2.304 -0.842 4.877; C 3.389 -0.368 4.129; C 3.237 -0.042 2.775; C 1.983 -0.195 2.180; O 1.740 0.123 0.886; H 0.189 -1.374 4.843; H 2.434 -1.093 5.932; H 4.367 -0.249 4.602; H 4.072 0.335 2.182; O -0.401 1.902 1.219; C -1.721 2.154 1.430; C -2.245 3.202 2.180; C -3.637 3.294 2.322; C -4.481 2.352 1.722; C -3.948 1.297 0.968; C -2.563 1.204 0.825; O -1.951 0.193 0.159; H -1.578 3.925 2.651; H -4.062 4.111 2.909; H -5.563 2.434 1.839; H -4.590 0.551 0.497; O -0.043 -1.610 -0.557; O 0.400 0.924 -1.375; H -1.093 -0.567 2.790; H 0.282 2.546 1.689; O -3.497 -2.276 4.771; H -2.936 -3.094 4.672; H -3.803 -2.259 5.690; O 3.112 2.594 0.332; H 2.776 1.679 0.321; H 2.564 3.003 1.036; O 1.438 2.473 4.813; H 0.502 2.195 4.984; H 1.952 1.650 4.836; O -2.259 -0.166 3.692; H -2.960 0.216 3.139; H -2.682 -0.938 4.159; O -3.297 -2.294 0.546; H -3.961 -2.087 1.247; H -2.861 -1.439 0.354; O 0.383 5.979 2.323; H -0.574 5.988 2.161; H 0.487 6.424 3.180; O -5.120 -1.777 2.568; H -5.265 -0.819 2.578; H -4.618 -1.963 3.395; O -1.188 1.855 5.258; H -1.700 2.640 5.011; H -1.566 1.131 4.706; O -1.949 -4.409 4.254; H -1.638 -4.107 3.360; H -1.150 -4.447 4.802; O -1.216 -3.478 1.813; H -0.705 -2.663 1.980; H -2.020 -3.133 1.339; O 0.289 -5.038 0.092; H 0.257 -5.934 0.457; H -0.256 -4.497 0.711; O 1.278 3.396 2.307; H 0.959 4.331 2.353; H 1.387 3.079 3.247"}, {"species": "[MoO₂(C₆H₄O₂)(C₆H₅O₂)(H₂O)]⁻", "spin": "singlet", "coordination_number": 6, "shape": "distorted octahedral", "opposite_each_other": ["H₂O and O", "O and phenolic O of C₆H₄O₂", "phenolic O of C₆H₄O₂ and phenolic O of C₆H₅O₂"], "bonds_to_the_centre": [{"donor": "phenolic O of C₆H₅O₂", "B3LYP-D4_lengths_Å": [1.926], "ωB97M-V_bond_orders": [0.68]}, {"donor": "phenolic O of C₆H₄O₂", "B3LYP-D4_lengths_Å": [1.993, 2.117], "ωB97M-V_bond_orders": [0.61, 0.4]}, {"donor": "O", "B3LYP-D4_lengths_Å": [1.717, 1.723], "ωB97M-V_bond_orders": [1.68, 1.65]}, {"donor": "H₂O", "B3LYP-D4_lengths_Å": [2.492], "ωB97M-V_bond_orders": [0.14]}], "ωB97M-V_charges_e": {"Mo": 1.85, "C₆H₅O₂": -0.54, "C₆H₄O₂": -1.08, "O, on average": -0.66, "H₂O": 0.09}, "the_ligands'_movable_protons_are_on": {"phenolic O": 1}, "most_positive_proton": {"on": "O", "ωB97M-V_charge_e": 0.423, "B3LYP-D4_bond_length_Å": 0.97}, "ωB97M-V_levels_eV": {"highest filled": -7.847, "lowest empty": 0.191}, "ωB97M-V_dipole_D": 9.07, "ωB97M-V_SMD_solvation_energy_kJ_per_mol": -235.2, "B3LYP-D4_zero_point_energy_kJ_per_mol": 569.7, "symmetry_number": 0.5, "searched": {"relaxations by the learned potential": 528, "constitutions ranked by DFT": 52, "forms that DFT began to relax": 18}, "other_forms": [{"form": "[MoO₂(C₆H₄O₂)(C₆H₅O₂)]⁻", "spin": "singlet", "shape": "trigonal bipyramidal", "donors": {"phenolic O of C₆H₅O₂": 1, "phenolic O of C₆H₄O₂": 2, "O": 2}, "the_ligands'_movable_protons_are_on": {"phenolic O": 1}, "free_energy_above_it_with_no_outer_waters_kJ_per_mol": {"ωB97M-V": -3.1, "PBE0-D3(BJ)": -7.3, "r²SCAN-D4": 1.2, "LC-ωPBE-D3(BJ)": -6.8}}, {"form": "[MoO(C₆H₄O₂)₂(OH)]⁻", "spin": "singlet", "shape": "octahedral", "donors": {"phenolic O of C₆H₄O₂": 4, "O": 1, "OH": 1}, "free_energy_above_it_with_no_outer_waters_kJ_per_mol": {"ωB97M-V": 12.0, "PBE0-D3(BJ)": 4.1, "r²SCAN-D4": -9.7, "LC-ωPBE-D3(BJ)": 20.3}}], "B3LYP-D4_harmonic_wavenumbers_cm⁻¹": "27 50 54 78 102 140 153 167 181 189 208 222 233 237 246 261 279 312 352 366 368 378 462 470 495 516 536 552 566 573 578 583 612 636 641 750 760 762 766 784 817 834 872 874 880 883 897 933 950 963 995 1003 1034 1051 1107 1112 1145 1147 1219 1226 1275 1282 1289 1297 1334 1379 1416 1481 1495 1509 1520 1589 1630 1632 1634 1649 3142 3175 3179 3185 3187 3192 3194 3199 3202 3755 3834", "B3LYP-D4_atoms_Å": "Mo 0.000 0.000 0.000; O -1.417 -0.922 -0.924; C -1.753 -1.331 -2.169; C -2.671 -0.591 -2.924; C -3.070 -1.031 -4.189; C -2.541 -2.219 -4.706; C -1.613 -2.954 -3.965; C -1.202 -2.522 -2.698; O -0.293 -3.263 -2.013; H -3.072 0.329 -2.492; H -3.792 -0.447 -4.765; H -2.845 -2.574 -5.694; H -1.183 -3.877 -4.362; O 0.875 -1.927 -0.067; C 2.193 -1.988 0.181; C 2.976 -3.144 0.161; C 4.345 -3.041 0.456; C 4.920 -1.802 0.759; C 4.138 -0.635 0.769; C 2.778 -0.737 0.478; O 1.923 0.307 0.428; H 2.516 -4.107 -0.075; H 4.964 -3.942 0.449; H 5.987 -1.735 0.987; H 4.574 0.341 0.996; O -0.197 1.630 -0.523; O 1.022 -0.134 -2.268; O -0.659 -0.048 1.584; H 0.110 -2.767 -1.246; H 1.282 -1.031 -2.531; H 0.437 0.175 -2.978", "its_clusters_with_outer_waters": [{"hydrogen_bonds_given_to_the_outer_waters": 2, "hydrogen_bonds_taken_from_them": 6, "ωB97M-V_charge_on_them_e": -0.17, "B3LYP-D4_bonds_to_the_centre_Å": {"phenolic O of C₆H₅O₂": [1.916], "phenolic O of C₆H₄O₂": [1.995, 2.112], "O": [1.723, 1.733], "H₂O": [2.389]}, "ωB97M-V_chemical_potential_less_that_with_no_outer_waters_kJ_per_mol": -5.4}], "the_first_cluster's_B3LYP-D4_atoms_Å": "Mo 0.000 0.000 0.000; O -1.554 -0.660 -0.906; C -1.954 -1.029 -2.144; C -2.768 -0.174 -2.896; C -3.201 -0.547 -4.172; C -2.813 -1.785 -4.700; C -2.005 -2.645 -3.951; C -1.570 -2.283 -2.671; O -0.807 -3.156 -1.964; H -3.045 0.789 -2.463; H -3.836 0.128 -4.749; H -3.142 -2.086 -5.697; H -1.699 -3.616 -4.349; O 0.534 -2.043 -0.027; C 1.833 -2.323 0.166; C 2.414 -3.590 0.094; C 3.796 -3.712 0.312; C 4.579 -2.586 0.593; C 3.998 -1.310 0.659; C 2.627 -1.191 0.444; O 1.943 -0.022 0.452; H 1.794 -4.461 -0.129; H 4.261 -4.700 0.261; H 5.653 -2.696 0.759; H 4.598 -0.422 0.871; O 0.035 1.665 -0.477; O 0.988 -0.254 -2.160; O -0.652 0.051 1.594; H -0.327 -2.730 -1.191; H 1.521 -1.051 -2.428; H 0.507 0.018 -2.977; O 2.587 -2.134 -3.199; H 2.141 -3.005 -3.305; H 2.514 -1.688 -4.074; O -0.500 2.861 -3.005; H 0.328 3.394 -3.045; H -0.430 2.421 -2.132; O 1.392 4.020 -0.010; H 0.839 3.226 -0.181; H 1.065 4.359 0.857; O 3.525 2.249 0.272; H 2.860 2.974 0.243; H 2.985 1.451 0.464; O 0.388 4.643 2.469; H -0.172 5.433 2.511; H -0.236 3.882 2.575; O 1.995 4.099 -2.760; H 1.835 4.308 -1.815; H 2.433 3.209 -2.726; O 2.230 -0.549 -5.451; H 1.401 -0.082 -5.196; H 2.030 -0.976 -6.297; O 1.184 -4.524 -3.298; H 0.876 -4.769 -4.184; H 0.403 -4.113 -2.862; O -0.076 0.677 -4.527; H -0.269 1.538 -4.066; H -0.942 0.277 -4.705; O 3.127 1.618 -2.431; H 2.383 0.985 -2.329; H 3.398 1.815 -1.505; O -1.334 2.503 2.758; H -2.192 2.724 2.366; H -1.085 1.646 2.344; O 3.612 5.984 -3.950; H 3.059 5.299 -3.500; H 4.480 5.916 -3.524"}], "run_times": ["a search by a learned potential (OrbMol-v2, with a cheap continuum), with single points by B3LYP-D4 in C-PCM water in PySCF (38 atoms): 1,174 s on 16 vCPUs (AMD EPYC).", "relaxation of the likeliest forms by B3LYP-D4 in C-PCM water, in PySCF, 4 runs (31 to 35 atoms): 564 to 1,787 s each on 16 vCPUs (Intel Xeon).", "a search by a learned potential (OrbMol-v2, with a cheap continuum), with single points and forces by B3LYP-D4 in C-PCM water in PySCF, 2 runs (37 to 38 atoms): 2,167 to 2,563 s each on 16 vCPUs (AMD EPYC).", "a search by a learned potential (OrbMol-v2, with a cheap continuum), with single points by B3LYP-D4 in C-PCM water in PySCF (3 atoms): 18 s on 8 vCPUs (AMD EPYC).", "relaxation of the likeliest forms by B3LYP-D4 in C-PCM water, in PySCF (3 atoms): 17 s on 4 vCPUs (AMD EPYC).", "vibrations by B3LYP-D4 in C-PCM water, in PySCF (3 atoms): 5 s on 4 vCPUs (AMD EPYC).", "def2-TZVPD single points in PySCF, in four functionals in SMD water, and in ωB97M-V also in C-PCM and a vacuum (3 atoms): 11 s on 4 vCPUs (AMD EPYC).", "def2-TZVPD single points in PySCF, in four functionals in SMD water, and in ωB97M-V also in C-PCM and a vacuum, 6 runs (31 to 35 atoms): 862 to 1,143 s each on 16 vCPUs (AMD EPYC, Intel Xeon).", "def2-TZVPD single points in PySCF, in four functionals in SMD water, and in ωB97M-V also in C-PCM and a vacuum, 5 runs (28 to 29 atoms): 1,244 to 1,883 s each on 8 vCPUs (AMD EPYC, Intel Xeon).", "vibrations by B3LYP-D4 in C-PCM water, in PySCF, 4 runs (28 to 29 atoms): 1,250 to 2,034 s each on 16 vCPUs (AMD EPYC).", "vibrations by B3LYP-D4 in C-PCM water, in PySCF, 2 runs (31 to 32 atoms): 1,091 to 1,674 s each on 32 vCPUs (AMD EPYC, Intel Xeon).", "a search for forms with more bound waters by a learned potential (OrbMol-v2, with a cheap continuum), with single points by B3LYP-D4 in C-PCM water in PySCF, 2 runs (34 to 35 atoms): 140 to 232 s each on 8 vCPUs (AMD EPYC, Intel Xeon).", "a search of outer waters by a learned potential (OrbMol-v2, with a cheap continuum), 4 runs (64 to 68 atoms): 1,457 to 1,969 s each on 32 vCPUs (AMD EPYC).", "relaxation with outer waters by B3LYP-D4 in C-PCM water, in PySCF, 8 runs (64 to 68 atoms): 1,048 to 2,653 s each on 32 vCPUs (AMD EPYC, Intel Xeon).", "a search of outer waters by a learned potential (OrbMol-v2, with a cheap continuum), with a closed-shell stand-in for the centre, 4 runs (64 to 68 atoms): 1,401 to 2,561 s each on 32 vCPUs (AMD EPYC, Intel Xeon).", "def2-TZVPD single points in PySCF, in three functionals in SMD water, 4 runs (64 to 68 atoms): 1,657 to 1,861 s each on 60 vCPUs (AMD EPYC, Intel Xeon).", "vibrations with outer waters by B3LYP-D4 in C-PCM water, in PySCF, 9 runs (65 to 67 atoms): 3,058 to 5,000 s each on 32 vCPUs (AMD EPYC, Intel Xeon).", "a search by a learned potential (OrbMol-v2, with a cheap continuum and a closed-shell stand-in for the centre), with single points and forces by B3LYP-D4 in C-PCM water in PySCF (37 atoms): 2,909 s on 16 vCPUs (Intel Xeon)."]}